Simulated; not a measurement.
{"formula": "Y8Ag2Zn", "space_group": "C2/m", "property": "relaxed structure and formation energy", "method": {"name": "r²SCAN", "program": "dft", "known_error": "On alloys and other crystals with few anions or none in our tests, it missed measured formation enthalpies by 0.05 eV per atom and volumes by 1.5% on average. Its competing phases and elements may have used any of our builds. Put on one zero, their energies agreed within 0.13 meV per atom in nine of ten, but about one magnetic run in fifty ended in another state."}, "notes": ["A learned potential took the relaxation's first steps, and DFT finished it. No distortion of lower symmetry was looked for, except any that an order of spins or orbitals brings, so the crystal may be unstable against one.", "The hull is built from a list of measured and predicted phases of these elements, in the same method. Most of those were relaxed by a learned potential and then loosely by DFT, which in a few left the potential's cell as it was.", "In our tests the cohesive energies of 22 transition metals missed by 0.4 eV per atom on average, and a compound carries its elements' errors in proportion.", "The states at the Fermi level are averaged over about 0.1 eV.", "A label such as Y1 counts that element's sites, in the structure's order.", "The formation energy is relative to hcp Y (ferromagnetic in r²SCAN, unlike the real metal; the moments lower that metal by about 40 meV per Y atom), fcc Ag and hcp Zn.", "Our list of phases has no other structure of this formula, so none was compared."], "caution": "Some of these results are doubtful; see the notes after them.", "structure": {"cell": {"a": 17.827, "b": 5.231, "c": 6.903, "beta": 107.31}, "sites": [["Y", "4i", 0.092, 0, 0.4534], ["Y", "4i", 0.1673, 0, 0.9776], ["Y", "4i", 0.3026, 0, 0.6851], ["Y", "4i", 0.4702, 0, 0.2144], ["Ag", "4i", 0.317, 0, 0.2809], ["Zn", "2a", 0, 0, 0]], "relaxed_in": "r²SCAN", "before_relaxation": {"source": "a calculated one from the Alexandria database", "space_group": "C2/m", "cell": {"a": 17.848, "b": 5.216, "c": 6.925, "beta": 107.28}, "sites": [["Y", "4i", 0.093, 0, 0.4556], ["Y", "4i", 0.1668, 0, 0.9771], ["Y", "4i", 0.3027, 0, 0.6873], ["Y", "4i", 0.4716, 0, 0.2156], ["Ag", "4i", 0.3172, 0, 0.2812], ["Zn", "2a", 0, 0, 0]]}}, "values": {"formation_energy_eV_per_atom": -0.168, "energy_above_hull_meV_per_atom": 27, "cohesive_energy_eV_per_atom": 3.82, "band_gap_eV": 0.0, "states_at_fermi_level_per_eV_per_atom": 0.71, "unenhanced_sommerfeld_coefficient_mJ_per_K2_per_mol_of_atoms": 1.68, "density_g_per_cm3": 5.36, "volume_Å3_per_atom": 27.93, "magnetic_order": "ferromagnetic", "kind_of_order_is_decided_in_this_method": false, "net_moment_μB_per_formula_unit": 0.68, "dimensions_of_bonding": 3, "is_polar": false, "nearest_neighbours_Å": {"Y–Ag": 2.86, "Y–Zn": 3.03}, "neighbours": {"Y1": "1 Zn at 3.07 Å, 2 Ag at 3.33 Å and 10 Y at 3.46 to 3.90 Å", "Y2": "3 Ag (1 at 2.86 and 2 at 3.22 Å), 1 Zn at 3.03 Å and 6 Y at 3.44 to 3.58 Å", "Y3": "3 Ag (1 at 2.88 and 2 at 3.43 Å) and 6 Y at 3.44 to 3.62 Å", "Y4": "1 Ag at 2.90 Å, 2 Zn at 3.13 Å and 10 Y at 3.43 to 3.97 Å", "Ag": "9 Y at 2.86 to 3.43 Å", "Zn": "8 Y (2 at 3.03, 2 at 3.07 and 4 at 3.13 Å) [cube]"}, "lowest_mixture_of_other_formulas": [{"formula": "Y2Ag", "space_group": "Pnma", "share_of_atoms": 0.545, "formation_energy_eV_per_atom": -0.221, "structure_is_by_analogy": true}, {"formula": "Y2Zn", "space_group": "Pnma", "share_of_atoms": 0.273, "formation_energy_eV_per_atom": -0.273, "structure_is_from": "OQMD"}, {"formula": "Y", "share_of_atoms": 0.182}], "energy_above_that_mixture_meV_per_atom": 27}, "notes_on_the_results": {"notes": ["The magnetic order is undecided, since a rougher run with opposed spins, which are slight within the atomic spheres, ended near or below parallel spins and wasn't followed up. DFT often gives a metal weak moments that the real one lacks, so this one's may not be real."]}, "run_times": {"relaxation_and_ground_state": ["The learned potential PET-MAD, first guess at the structure, which DFT may not use (11 atoms): 13 s on 4 vCPUs (AMD EPYC).", "r²SCAN single point, 2 runs (11 atoms): 17 s (160 k-points, light settings) and 31 s (36 k-points, spin-polarised) on 4 vCPUs (AMD EPYC).", "r²SCAN single point, 11 runs: from 13 s (11 atoms, 315 k-points) to 1.7 min (22 atoms, 98 k-points, spin-polarised, light settings) on 16 vCPUs (AMD EPYC), summing to 7.6 min.", "r²SCAN relaxation, 2 runs (11 atoms, 144 k-points, 5 steps): 16 s and 45 s (spin-polarised) on 16 vCPUs (AMD EPYC).", "r²SCAN single point with band energies (11 atoms, 315 k-points, bands at 233 k-points, spin-polarised): 54 s on 16 vCPUs (AMD EPYC).", "Together these used 2.6 vCPU-hours."]}}